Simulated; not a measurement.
{"material": "amorphous SiO₂/largely crystalline HfO₂ with an oxide layer of Li", "family": "dipole layers between amorphous silica and largely crystalline hafnia", "design": {"dopant": "Li", "codopant": null, "share": 50}, "added_cations_1e14_per_cm2": {"Li": 7.26}, "method": "Learned potentials made this structure. NEP89 quenched the two films, and PET-MAD relaxed them, and then, with every mass set to 25 u, melted the middle of the stack at 5000 K, held it at 3200 K for 4.5 ps, cooled it to 1400 K in 9 ps and then to 100 K, and relaxed it. r²SCAN at 500 eV (PAW, Γ point, dipole correction) then relaxed it for up to 12 steps, towards 0.12 eV/Å. Atoms tagged 0 stayed where the potentials put them, and those tagged 2 moved as one body. The undoped stacks' and crystalline oxides' values were calculated beforehand in the DFT code, with the same PAW files. A threshold shift is the vacuum step of a blank, which is the same stack with a layer of HfO₂, less this stack's.", "check_against_measurements": "This method missed its check: for six elements, differences between mean shifts were 0.32 V off, where 0.25 was allowed and predicting no change gives 0.44. That supports a large change's direction, and not its size. The other quantities are unchecked. No measured shift was compared for Li.", "limits": "There is no silicon channel, gate metal or fixed charge, and the layer was put at the interface by hand. The potentials have no explicit long-range electrostatics. PET-MAD's energies favour large dipoles more than r²SCAN's do, so it probably exaggerates differences between layers. The slab's free faces can set its gap. The melt's height is fixed by an assumed volume for each oxide, which the added thickness mostly repeats.", "note": "This is one small glass. Its step scatters from glass to glass by 0.6 to 1.2 V, depending on the layer, so only the mean of many is a prediction. A state's shares are as the DFT code divides it among the atoms, and another division would give other shares.", "zero_of_the_shifts": "The blank only adds HfO₂ to HfO₂, which should shift nothing, yet its vacuum step lies 0.26 ± 0.05 V from that of the stack with no layer, for an unknown cause. So the zero of these shifts is unsure by about that much, and those from the blank were mostly more negative than the measured ones.", "threshold_shift_of_all_cells_V": {"mean": -0.852, "standard_error": 0.079, "cells": 126, "mean_from_the_stack_with_no_layer": -0.586}, "r2SCAN": {"vacuum_step_hafnia_less_silica_eV": -1.141, "slab_gap_eV": 4.415, "highest_filled_state_shares": {"Si": 0.04, "O": 0.93, "Hf": 0.0, "Li": 0.03}, "lowest_empty_state_shares": {"Si": 0.0, "O": 0.4, "Hf": 0.6, "Li": 0.0}, "threshold_shift_V": -0.263, "largest_force_left_eV_per_angstrom": 0.184, "dopants": {"Li": {"effective_coordination_number": 2.61, "oxygen_bond_angstrom": 1.925, "share_of_its_oxygens_on_Si": 0.61, "share_of_its_oxygens_on_Hf": 0.67}}, "Si_O_Si_bridges": 42, "oxygens_on_one_Si": 12, "O_O_bonds": 0}, "structure_from_the_learned_potentials": {"cell_angstrom": [10.5, 10.5, 27.0], "elements": "Si O Si O O Si Si O Si O O O O Si O Si O O O O Si O Si O O Si Si Si O O O O Si O O Si O O O Si O O O Si O Si O O O O O O O Si Si O O O O O O O Si Si Si O Si O O Si O O O Hf O O O Hf Hf O Hf O O O O O O O O O O Hf O O O Hf O O O Hf O O O O O Hf O O O Hf O Hf O Hf Hf O Hf O O O O O Hf Hf O Hf Hf O O O Hf O Hf Hf O O Hf O O O Hf O Hf Hf Li Li O O Li O Li Li Li Li O Li", "tags": "000011000110111111111010000111101010110101001101010011001110000000001100122111212212122122211111112122112221221221221211122211112212211221222111111111111111", "positions_angstrom": [[4.75, 7.036, 8.483], [2.42, 5.132, 5.737], [0.911, 1.338, 6.002], [9.968, 1.146, 5.233], [9.539, 8.823, 13.261], [7.413, 5.672, 9.208], [4.015, 5.354, 6.114], [6.361, 6.863, 8.693], [9.177, 10.267, 5.666], [10.184, 8.155, 9.556], [5.494, 0.934, 11.709], [8.077, 5.046, 7.835], [2.237, 4.316, 12.438], [4.157, 0.972, 10.8], [6.565, 4.541, 10.045], [3.067, 8.654, 13.632], [3.247, 4.498, 10.021], [1.844, 7.946, 14.489], [4.474, 1.084, 9.221], [2.03, 8.79, 9.476], [1.869, 4.786, 9.197], [4.184, 5.686, 7.723], [3.158, 8.544, 10.607], [8.884, 2.545, 7.947], [4.571, 6.675, 5.326], [6.017, 2.934, 6.089], [1.333, 4.062, 6.33], [7.032, 1.064, 11.209], [2.79, 8.08, 12.118], [9.096, 5.912, 14.187], [3.54, 10.04, 10.993], [9.097, 10.41, 7.306], [0.756, 4.879, 11.942], [2.568, 8.235, 5.345], [3.183, 2.161, 11.278], [8.727, 3.839, 6.974], [10.153, 0.97, 12.936], [7.023, 0.93, 9.586], [7.56, 3.459, 5.885], [8.748, 4.523, 13.478], [10.188, 4.301, 6.337], [7.402, 2.596, 11.596], [1.618, 2.688, 5.496], [0.97, 7.788, 8.698], [1.653, 6.328, 8.774], [9.02, 10.393, 13.192], [4.386, 8.223, 7.422], [0.707, 4.537, 10.33], [6.209, 0.022, 7.341], [9.848, 0.859, 9.744], [0.701, 8.116, 7.163], [10.209, 9.089, 5.145], [0.509, 6.398, 12.406], [3.428, 3.758, 11.457], [6.171, 10.5, 5.711], [0.667, 1.459, 7.601], [8.386, 6.424, 10.17], [4.953, 3.957, 12.004], [4.202, 7.489, 9.951], [5.818, 1.536, 5.25], [7.659, 10.104, 5.135], [1.819, 3.884, 7.852], [4.148, 8.184, 5.8], [5.887, 1.155, 8.451], [1.2, 8.951, 5.859], [4.926, 4.071, 5.697], [9.696, 1.158, 8.191], [5.078, 9.391, 5.21], [9.975, 4.012, 12.49], [6.538, 3.993, 11.561], [1.77, 10.483, 5.871], [5.759, 2.565, 7.66], [4.254, 7.285, 17.732], [4.302, 2.374, 21.44], [0.302, 9.378, 19.852], [6.817, 4.029, 18.238], [6.944, 5.506, 16.115], [5.098, 9.247, 17.789], [6.968, 7.624, 20.337], [4.302, 5.484, 15.829], [4.305, 5.873, 21.439], [3.159, 0.625, 21.862], [0.922, 10.187, 15.854], [5.601, 7.623, 21.81], [1.425, 2.503, 16.063], [0.304, 5.876, 19.852], [5.552, 9.377, 19.854], [7.302, 4.83, 12.729], [0.349, 4.124, 21.807], [8.078, 2.374, 20.049], [8.08, 5.875, 20.047], [2.948, 3.989, 16.49], [6.703, 7.553, 18.211], [10.056, 7.372, 16.337], [4.276, 4.051, 17.959], [5.653, 5.77, 17.686], [8.642, 3.388, 14.596], [1.272, 0.679, 18.178], [8.408, 4.125, 21.86], [0.408, 5.95, 17.615], [5.55, 2.376, 19.853], [3.16, 7.626, 21.861], [6.626, 2.233, 16.236], [1.413, 7.667, 18.166], [0.299, 2.374, 19.849], [9.554, 2.374, 21.436], [3.158, 4.125, 21.865], [3.369, 9.179, 16.538], [5.6, 4.124, 21.809], [9.556, 9.374, 21.44], [6.226, 9.493, 16.18], [9.553, 5.874, 21.437], [0.352, 0.626, 21.809], [7.94, 3.787, 16.481], [1.717, 4.125, 20.336], [2.83, 9.376, 20.05], [2.74, 0.542, 16.006], [5.552, 5.874, 19.852], [8.19, 0.183, 14.547], [9.129, 1.906, 16.891], [1.583, 4.155, 18.16], [8.41, 0.627, 21.864], [4.304, 9.375, 21.439], [6.967, 0.625, 20.338], [9.629, 4.396, 17.431], [0.359, 9.375, 17.546], [10.394, 7.377, 14.243], [6.623, 0.593, 18.257], [2.827, 2.376, 20.051], [2.831, 5.874, 20.05], [5.27, 2.222, 17.734], [5.6, 0.626, 21.811], [1.717, 0.624, 20.335], [3.198, 7.201, 16.008], [4.326, 7.82, 14.307], [8.079, 9.375, 20.056], [1.719, 7.625, 20.336], [4.074, 0.598, 17.774], [8.41, 7.622, 21.863], [0.351, 7.626, 21.808], [6.966, 4.125, 20.336], [8.944, 9.598, 17.364], [7.72, 0.407, 16.468], [0.299, 2.486, 17.722], [10.157, 1.96, 14.569], [5.372, 9.472, 14.564], [3.281, 10.211, 14.074], [7.936, 10.447, 11.913], [8.389, 8.099, 9.226], [3.939, 2.329, 15.969], [10.007, 1.925, 11.332], [0.229, 9.859, 10.207], [8.077, 7.898, 16.96], [9.763, 7.115, 11.058], [1.727, 5.716, 16.093], [5.793, 5.773, 14.606]]}, "structure_after_r2SCAN": {"cell_angstrom": [10.5, 10.5, 27.0], "elements": "Si O Si O O Si Si O Si O O O O Si O Si O O O O Si O Si O O Si Si Si O O O O Si O O Si O O O Si O O O Si O Si O O O O O O O Si Si O O O O O O O Si Si Si O Si O O Si O O O Hf O O O Hf Hf O Hf O O O O O O O O O O Hf O O O Hf O O O Hf O O O O O Hf O O O Hf O Hf O Hf Hf O Hf O O O O O Hf Hf O Hf Hf O O O Hf O Hf Hf O O Hf O O O Hf O Hf Hf Li Li O O Li O Li Li Li Li O Li", "tags": "000011000110111111111010000111101010110101001101010011001110000000001100122111212212122122211111112122112221221221221211122211112212211221222111111111111111", "positions_angstrom": [[4.75, 7.036, 8.483], [2.42, 5.132, 5.737], [0.911, 1.338, 6.002], [9.968, 1.146, 5.233], [9.522, 8.39, 12.863], [7.409, 5.664, 9.206], [4.015, 5.354, 6.114], [6.361, 6.863, 8.693], [9.177, 10.267, 5.666], [10.219, 8.169, 9.6], [5.483, 0.752, 11.664], [8.077, 5.046, 7.835], [2.196, 4.165, 12.402], [4.126, 0.819, 10.792], [6.601, 4.482, 10.039], [2.963, 7.875, 13.468], [3.242, 4.448, 10.018], [1.806, 6.996, 14.231], [4.473, 0.951, 9.218], [2.104, 8.784, 9.335], [1.857, 4.753, 9.201], [4.184, 5.686, 7.723], [3.109, 8.461, 10.542], [8.884, 2.545, 7.947], [4.571, 6.675, 5.326], [6.017, 2.934, 6.089], [1.333, 4.062, 6.33], [7.009, 0.902, 11.148], [2.615, 7.732, 11.894], [9.128, 5.527, 14.2], [3.448, 9.92, 11.089], [9.097, 10.41, 7.306], [0.691, 4.666, 11.876], [2.568, 8.235, 5.345], [3.19, 2.05, 11.246], [8.727, 3.839, 6.974], [10.091, 0.534, 12.787], [7.039, 0.912, 9.536], [7.56, 3.459, 5.885], [8.747, 4.182, 13.443], [10.188, 4.301, 6.337], [7.37, 2.431, 11.566], [1.618, 2.688, 5.496], [0.97, 7.788, 8.698], [1.611, 6.303, 8.834], [8.953, 9.934, 12.962], [4.386, 8.223, 7.422], [0.69, 4.357, 10.271], [6.209, 0.022, 7.341], [9.839, 0.853, 9.74], [0.701, 8.116, 7.163], [10.209, 9.089, 5.145], [0.341, 6.149, 12.316], [3.41, 3.651, 11.422], [6.171, 10.5, 5.711], [0.667, 1.459, 7.601], [8.378, 6.415, 10.169], [4.948, 3.84, 11.974], [4.242, 7.478, 9.946], [5.818, 1.536, 5.25], [7.659, 10.104, 5.135], [1.819, 3.884, 7.852], [4.148, 8.184, 5.8], [5.887, 1.155, 8.451], [1.2, 8.951, 5.859], [4.926, 4.071, 5.697], [9.696, 1.158, 8.191], [5.078, 9.391, 5.21], [9.967, 3.701, 12.411], [6.539, 3.847, 11.513], [1.77, 10.483, 5.871], [5.759, 2.565, 7.66], [4.137, 6.283, 17.431], [4.149, 1.355, 21.19], [0.149, 8.359, 19.601], [6.663, 3.034, 17.993], [6.796, 4.562, 15.882], [4.954, 8.255, 17.533], [6.815, 6.605, 20.087], [4.157, 4.475, 15.509], [4.151, 4.854, 21.188], [3.006, -0.394, 21.611], [0.635, 8.891, 15.522], [5.448, 6.604, 21.559], [1.195, 1.551, 15.78], [0.151, 4.857, 19.601], [5.399, 8.358, 19.603], [7.291, 4.598, 12.742], [0.196, 3.105, 21.556], [7.925, 1.355, 19.798], [7.927, 4.856, 19.796], [2.794, 3.029, 16.241], [6.564, 6.561, 17.971], [9.892, 6.523, 16.351], [4.128, 3.086, 17.695], [5.518, 4.786, 17.435], [8.626, 2.891, 14.396], [1.124, -0.339, 17.794], [8.255, 3.105, 21.609], [0.263, 4.985, 17.389], [5.396, 1.356, 19.602], [3.007, 6.606, 21.61], [6.438, 1.302, 15.97], [1.311, 6.653, 17.99], [0.146, 1.354, 19.598], [9.4, 1.354, 21.186], [3.004, 3.106, 21.614], [3.182, 8.182, 16.353], [5.446, 3.104, 21.559], [9.403, 8.354, 21.189], [6.082, 8.543, 15.922], [9.4, 4.854, 21.186], [0.199, -0.394, 21.558], [7.786, 2.834, 16.251], [1.564, 3.106, 20.085], [2.677, 8.356, 19.799], [2.508, -0.441, 15.931], [5.399, 4.855, 19.602], [8.076, -0.534, 14.312], [8.935, 0.999, 16.633], [1.447, 3.131, 17.913], [8.257, -0.393, 21.614], [4.151, 8.356, 21.188], [6.814, -0.395, 20.088], [9.481, 3.422, 17.235], [0.126, 8.292, 17.364], [10.312, 7.114, 14.174], [6.454, -0.375, 18.004], [2.674, 1.356, 19.8], [2.678, 4.854, 19.799], [5.101, 1.238, 17.49], [5.447, -0.393, 21.56], [1.563, -0.395, 20.084], [3.099, 6.208, 15.704], [4.233, 6.992, 14.029], [7.926, 8.356, 19.805], [1.566, 6.605, 20.085], [3.911, -0.408, 17.592], [8.257, 6.603, 21.613], [0.198, 6.607, 21.557], [6.813, 3.105, 20.085], [8.741, 8.694, 17.153], [7.553, -0.518, 16.225], [0.115, 1.532, 17.467], [10.21, 1.563, 14.323], [5.228, 8.641, 14.327], [3.132, 9.388, 14.028], [7.885, 10.185, 11.704], [8.408, 8.107, 9.295], [3.711, 1.295, 15.814], [9.942, 1.806, 11.359], [0.125, 9.862, 10.36], [7.906, 6.942, 16.718], [9.712, 7.13, 11.146], [1.602, 4.777, 15.897], [5.705, 4.877, 14.298]]}, "run_times": ["melt and quench of 2 cells with the learned potential PET-MAD, 64 runs (156 atoms): 1,979 to 5,468 s each on 4 vCPUs (AMD EPYC, Intel Xeon).", "r²SCAN relaxation, 126 runs (156 atoms): 79 to 797 s each on 16 vCPUs (AMD EPYC, Intel Xeon).", "HSE06 single point, 4 runs (156 atoms): 360 to 636 s each on 16 vCPUs (AMD EPYC, Intel Xeon)."]}